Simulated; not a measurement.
{"formula": "Cs2H2Te", "space_group": "C2/c", "property": "effective masses", "method": {"name": "r²SCAN+rVV10 without spin–orbit coupling or phonons, as the bare bands' conductivity masses, averaged over each edge's carriers at 300 K", "program": "The DFT code and BoltzTraP2 26.3.1", "known_error": "We have no test on bands as narrow as its holes', whose masses depend strongly on the functional, and whose real carriers often hop as small polarons, while in our tests the electrons' masses of 12 semiconductors were 8% off HSE06's."}, "notes": ["A carrier's mass is the harmonic mean over directions.", "The distance to the next band is the least at one k-point, among the states within 0.1 eV of the edge.", "Spin–orbit coupling on its heavy atoms can change the masses markedly.", "Coordinates of k are in the reciprocal axes of the conventional cell.", "The remaining notes are on the crystal's structure and ground state.", "The gap in r²SCAN+rVV10 is typically 20 to 30% too narrow, by our tests.", "With spin–orbit coupling a gap in r²SCAN+rVV10 is usually too narrow, so it needn't be nearer the real one than the gap without."], "values": {"electron_mass_mₑ": 0.6, "electron_masses_by_direction_mₑ": {"along b": 0.55, "at 2° from [101]": 0.58, "at 3° from [10−1]": 0.7}, "electron_density_of_states_mass_mₑ": 1.5, "effective_density_of_conduction_states_at_300_K_per_cm3": 4.7e+19, "conduction_bottom_at": "near k = (0.22, 0.22, 0.21)", "distance_to_the_next_conduction_band_eV": 0.2, "hole_mass_mₑ": 3.1, "hole_masses_by_direction_mₑ": {"at 13° from [10−1]": 2.6, "along b": 3.2, "at 15° from [101]": 3.5}, "hole_density_of_states_mass_mₑ": 11, "effective_density_of_valence_states_at_300_K_per_cm3": 9e+20, "valence_top_at": "zone-boundary point k = (0.5, 0.5, −0.5)", "distance_to_the_next_valence_band_eV": 0.0}, "structure": {"cell": {"a": 10.992, "b": 6.208, "c": 10.745, "beta": 110.89}, "sites": [["Cs", "8f", 0.1278, 0.2291, 0.1287], ["H", "8f", 0.2245, 0.2923, 0.4851], ["Te", "4e", 0, 0.7247, 0.25]], "relaxed_in": "r²SCAN+rVV10", "starting_structure": "a calculated one from the Alexandria database"}, "ground_state": {"method": "r²SCAN+rVV10", "program": "dft", "energy_above_hull_meV_per_atom": 0, "magnetic_order": "none"}, "run_times": {"this_property": ["r²SCAN+rVV10 single point with band energies, 6 runs (10 atoms, 30 k-points): from 6 s (bands at 57 k-points) to 25 s (bands at 320 k-points) on 16 vCPUs, summing to 76 s.", "r²SCAN+rVV10 single point with band energies (10 atoms, 30 k-points, bands at 1 k-point): 13 s on 4 vCPUs (Intel Xeon).", "BoltzTraP2, band interpolation and Boltzmann transport (10 atoms, 8 bands, 645 irreducible k-points): 16 s on 4 vCPUs (AMD EPYC).", "Together these used 22 vCPU-minutes."]}}